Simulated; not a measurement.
{"formula": "MgWFe4", "space_group": "F-43m", "property": "optical response and colour of a metal", "method": {"name": "r²SCAN", "program": "dft", "known_error": "In our tests on 21 metals, its reflectance near 633 nm missed the measured one by 4 percentage points in the median, but by 19 to 28 in copper, TiN and AuAl₂, and in an earlier test by 38 in VN."}, "notes": ["The spectrum is that of independent particles, without local fields or spin–orbit coupling. The free electrons' damping isn't calculated, but taken as 0.1 eV. The transitions between bands are smeared by 0.1 eV, and their lifetimes, which would smooth peaks and dips, are left out.", "A reflectance is a flat surface's at normal incidence, and the colour is that of its mirror reflection in daylight. They and ε are means over polarisations. The film is free-standing and has that mean ε, and the sunlight is AM1.5G. The sphere is far smaller than the wavelength, and a value for a range is a mean over photon energy. The dip is the lowest clear local minimum from 390 to 750 nm, and its place is only rough.", "These are the figures of the magnetic order that is given, and can change much with that order. The plasma energy and colour can be far off if the moments are false.", "The lowest plasmon is taken as the first energy at which ε₁ rises through zero with an ε₂ under 2, or under 5 if that zero is sharp. The strongest peak of energy loss can lie far higher. Over 8 eV ε₁ often grazes zero, so the plasmon can be many eV wide, and another zero could have counted. Its energy hasn't been tested against measurement.", "The remaining notes are on the crystal's structure and ground state.", "r²SCAN puts the magnetic metals Cr, Fe and Co too low in energy beside many of their compounds, so one that has been made can seem unstable, most of all where that element is among its competing phases.", "The magnetic orders were compared without spin–orbit coupling, which is strong on W, and can change which is lowest.", "r²SCAN can give a metal moments that are too large, or that the real one lacks, and can choose the wrong order."], "structure": {"cell": {"a": 6.791}, "sites": [["Mg", "4a", 0, 0, 0], ["W", "4c", 0.25, 0.25, 0.25], ["Fe", "16e", 0.6254, 0.6254, 0.6254]], "relaxed_in": "r²SCAN", "starting_structure": "a calculated one from the Alexandria database"}, "values": {"unscreened_plasma_energy_of_free_electrons_eV": 3.19, "lowest_plasmon_eV": 19.73, "interband_onset_eV": null, "reflectance_percent": {"450 nm": 59, "550 nm": 58, "633 nm": 54, "650 nm": 54}, "permittivity_at_633_nm": {"ε1": 5.9, "ε2": 25}, "dip_in_reflectance": {"wavelength_nm": 650, "reflectance_percent": 54}, "interband_ε2": {"0.5 eV": 61, "0.75 eV": 55, "1 eV": 47, "1.25 eV": 36, "1.5 eV": 38, "2 eV": 26, "3 eV": 20, "5 eV": 7.9}, "colour_CIELAB": {"L*": 80, "a*": -2, "b*": -2, "C*": 3}, "sunlight_absorbed_by_an_opaque_piece_percent": 39, "daylight_through_a_10_nm_film_percent": 15, "absorption_of_a_small_sphere_in_water_um2_per_um3": {"400 to 700 nm": 10, "700 to 1350 nm": 3.9}, "mean_interband_ε2_from_800_to_2500_nm": 46}, "ground_state": {"method": "r²SCAN", "program": "dft", "energy_above_hull_meV_per_atom": 199, "magnetic_order": "ferrimagnetic"}, "notes_on_the_results": {"notes": ["The mean ε₁ first rises through zero at 0.50 eV, but with an ε₂ of 69 that is too damped to count as a plasmon. The lowest zero that is sharp, or has little loss, is the plasmon at 19.73 eV.", "Up to 8 eV, the mean ε₂ of the transitions between bands has a local peak of 4.6 at 7.5 eV. It is already over 1 at 0.3 eV, the lowest energy that is looked at, so no onset is given. A clear window, in which it stays under 1 just above the plasmon, is looked for only where the plasmon lies under 5 eV.", "The absorption of a small sphere of it in water has no strong, clear peak between 0.5 and 5 eV, but rises to 57 μm² per μm³ by 5 eV. The sphere's plasmon needs ε₁ near −3.5 and a small ε₂."]}, "run_times": {"this_property": ["r²SCAN single point with independent-particle optics (6 atoms, 10×10×10 k-mesh, 101 bands, k·p interpolation between the k-points, spin-polarised): 65 s on 4 vCPUs (Intel Xeon)."]}}